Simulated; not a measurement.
{"formula": "Zr2Pt2GaBi", "space_group": "I-42d", "property": "surface energy and band edges", "of": {"face": "(1 0 1)", "termination": "half a plane of Pt, with ZrBi at 0.73 Å beneath it as cut"}, "method": {"name": "r²SCAN on a slab, with HSE06 for the band edges that are marked so", "program": "dft", "known_error": "In our tests on ten faces, ionisation energies were on average 0.4 eV off in HSE06 and 0.8 in r²SCAN, and up to 1.1 and 1.7 too low (MgO), and seven faces' affinities 0.3 and 0.4 eV off on average, and up to 0.9 and 1.2; the surface energy is untested."}, "notes": ["The band edges are the crystal's own, and leave out the face's states in the gap.", "The cut leaves half of one plane on each side, and a face that ends in a whole plane can have very different values.", "The cut breaks 8.9 Zr–Bi (3.18 to 3.24 Å), 8.9 Zr–Pt (2.65 to 2.85 Å), 6.7 Pt–Bi (2.81 Å), 4.4 Zr–Ga (3.18 Å) and 2.2 Pt–Ga (2.69 Å) bonds per nm², for the two new faces together.", "The slab is bare and stoichiometric. A learned potential (PET-OMat) chose its cut and starting positions, from which r²SCAN relaxed it, with its middle held. A reconstruction may have been missed.", "The remaining notes are on the crystal's structure and ground state.", "In an intermetallic compound, boride, carbide or silicide of a transition metal, the gap in r²SCAN can be too wide as well as too narrow.", "With spin–orbit coupling a gap in r²SCAN is usually too narrow, so it needn't be nearer the real one than the gap without."], "values": {"surface_energy_J_per_m2": 1.61, "ionisation_energy_eV": 4.33, "electron_affinity_eV": 3.24, "ionisation_energy_hse06_eV": 4.39, "electron_affinity_hse06_eV": 3.14, "gap_at_face_eV": 0.23, "filled_surface_states_above_valence_top_eV": 0.26, "empty_surface_states_below_conduction_bottom_eV": 0.59, "tensile_surface_stress_averaged_over_directions_N_per_m": 1.9, "outer_atoms_move_out_from_slab_middle_A": {"Pt": -0.33}}, "structure": {"cell": {"a": 6.359, "c": 12.672}, "sites": [["Zr", "8c", 0, 0, 0.2442], ["Pt", "8d", 0.2343, 0.25, 0.125], ["Ga", "4a", 0, 0, 0], ["Bi", "4b", 0, 0, 0.5]], "relaxed_in": "r²SCAN", "starting_structure": "a calculated one from the Open Quantum Materials Database", "slab": {"atoms": 72, "thickness_A": 17.1, "surface_cell": {"a": 6.36, "b": 14.18, "gamma": 90.0}}}, "ground_state": {"method": "r²SCAN", "program": "dft", "energy_above_hull_meV_per_atom": 0, "magnetic_order": "none"}, "notes_on_the_results": {"notes": ["The values leave out spin–orbit coupling, which takes the crystal's gap from 1.08 to 0.94 eV, and can move both band edges.", "Another cut of this face gives 1.61 J/m², as the mean of its two sides."]}, "run_times": {"this_property": ["The learned potential PET-OMat, first guess at the structure, which DFT may not use (12 atoms): 7 s on 4 vCPUs (Intel Xeon).", "The learned potential PET-OMat, screening and relaxations of candidate slabs, 3 runs (at most 128 atoms): from 49 s (1 face) to 5.5 min (12 faces) on 16 vCPUs (AMD EPYC), summing to 7.3 min.", "r²SCAN single point, 19 runs: from 26 s (48 atoms, 6 k-points, cell with vacuum) to 4.1 min (36 atoms, 81 k-points, cell with vacuum) on 16 vCPUs, summing to 26 min.", "r²SCAN single point, 9 runs: from 17 s (12 atoms, 4×4×4 k-mesh) to 1.9 min (24 atoms, 60 k-points) on 4 vCPUs (Intel Xeon), summing to 7.9 min.", "r²SCAN relaxation in a fixed cell, 12 runs (cell with vacuum): from 24 s (24 atoms, 9 k-points, 5 steps) to 6.1 min (60 atoms, 25 k-points, 4 steps) on 16 vCPUs, summing to 17 min.", "HSE06 single point with band energies (12 atoms, 75 k-points, bands at 1 k-point): 47 s on 16 vCPUs (Intel Xeon).", "r²SCAN single point with band energies, 2 runs (12 atoms, bands at 1 k-point): 13 s (32 k-points) and 17 s (75 k-points) on 4 vCPUs (Intel Xeon).", "r²SCAN single point with band energies, 3 runs (cell with vacuum): from 1.7 min (36 atoms, 25 k-points, bands at 16 k-points) to 2.9 min (72 atoms, 10 k-points, bands at 14 k-points) on 16 vCPUs (Intel Xeon), summing to 6.5 min.", "HSE06 single point, 5 runs (cell with vacuum): from 92 s (24 atoms, 9 k-points) to 9.9 min (48 atoms, 6 k-points) on 16 vCPUs (Intel Xeon), summing to 20 min.", "Together these used 21 vCPU-hours.", "These runs were for 5 cuts of its faces together."]}}